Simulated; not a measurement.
{"formula": "MnPt9Sb2", "space_group": "P4/mmm", "property": "Mössbauer parameters", "of": {"nucleus": "121Sb"}, "method": {"name": "r²SCAN", "program": "dft", "known_error": "In our tests its isomer shifts missed 16 measured ones by 0.5 mm/s on average, and its quadrupole couplings missed 83 measured ones of various elements, three of them Sb's, by 10% in the median."}, "notes": ["The parameters are for atoms at rest. Velocities are for the γ ray of 37.13 keV. The coupling is eQVzz, for the ground level's tabulated quadrupole moment Q of −543 mb (Stone, IAEA, INDC(NDS)-0833, 2021).", "The hyperfine field rests on the calculated magnetic order, leaves out its orbital and dipolar parts, and isn't given as a value. At Sb in Pd₂MnSb it was 15% too large (Phys. Rev. C 13, OSTI 7362589).", "The isomer shift is against InSb, from the density at the nucleus by a straight line that is fitted to the measured shifts of 16 sites. In our tests that line put InSb itself at +0.47 mm/s, and not at zero. How well it ranks similar crystals hasn't been tested.", "Spin–orbit coupling is left out, which can move the gradients at and beside Pt and Sb. In our tests it moved some heavy elements' by next to nothing, and Bi's in Bi₂Se₃ by over half.", "The gradients are those of the magnetic state, whose order, uneven filling of the orbitals or slight distortion can give a site a gradient or an asymmetry that the structure's symmetry forbids.", "The remaining notes are on the crystal's structure and ground state.", "r²SCAN can give a metal moments that are too large, or that the real one lacks, and can choose the wrong order."], "caution": "The crystal's structure or ground state is in some doubt; see the notes after the results.", "structure": {"cell": {"a": 3.998, "c": 12.083}, "sites": [["Mn", "1a", 0, 0, 0], ["Pt", "1c", 0.5, 0.5, 0], ["Pt", "2e", 0, 0.5, 0.5], ["Pt", "2h", 0.5, 0.5, 0.3354], ["Pt", "4i", 0, 0.5, 0.1599], ["Sb", "2g", 0, 0, 0.3204]], "relaxed_in": "r²SCAN", "starting_structure": "a calculated one from the Alexandria database"}, "values": {"sites": {"Sb": {"isomer_shift_mm_per_s": 0.58, "quadrupole_coupling_mm_per_s": -0.84, "Vzz_1e21_V_per_m2": 1.92, "asymmetry": 0, "Vzz_axis": "along c", "contact_hyperfine_field_T": null}}}, "ground_state": {"method": "r²SCAN", "program": "dft", "energy_above_hull_meV_per_atom": 62, "magnetic_order": "ferromagnetic", "kind_of_order_is_decided_in_this_method": false}, "notes_on_the_results": {"notes": ["At Sb the calculation gives a contact hyperfine field of +24.2 T, counted as positive along the crystal's net spin moment.", "By Löwdin's projections, Sb's valence shell holds 1.68 s and 3.08 p electrons, of which the p orbital along the axis of Vzz holds 1.02 electrons, and the two across it 1.03 each on average. These counts move charge from anions to cations, so they compare only between sites with like neighbours, and to about 0.03 electron. In our tests an imbalance of under 0.2 electron followed the gradient poorly. In a few test crystals an s electron was worth about −19 mm/s of shift, and a p electron +1.", "The remaining notes are on the crystal's structure and ground state.", "The magnetic order is undecided, since the lowest states are too close to rank with confidence."]}, "run_times": {"this_property": ["r²SCAN single point with electric field gradients, 2 runs (12 atoms, spin-polarised): 30 s (486 k-points) and 48 s (968 k-points) on 16 vCPUs (AMD EPYC).", "r²SCAN single point (12 atoms, 512 k-points, spin-polarised): 43 s on 16 vCPUs (AMD EPYC).", "Together these used 32 vCPU-minutes."]}}